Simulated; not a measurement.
{"formula": "AgZn2WO6", "space_group": "P2_1/c", "property": "relaxed structure and formation energy", "method": {"name": "r²SCAN", "program": "dft", "known_error": "On oxides and halides in our tests, it missed measured formation enthalpies by 0.07 eV per atom and volumes by 1% on average. Its competing phases and elements may have used any of our builds. Put on one zero, their energies agreed within 0.13 meV per atom in nine of ten, but about one magnetic run in fifty ended in another state."}, "notes": ["A learned potential took the relaxation's first steps, and DFT finished it. No distortion of lower symmetry was looked for, except any that an order of spins or orbitals brings, so the crystal may be unstable against one.", "The values with spin–orbit coupling rest on a further run, with no atom moved and the spins started along c. All the others leave it out.", "The hull is built from a list of measured and predicted phases of these elements, in the same method. Most of those were relaxed by a learned potential and then loosely by DFT, which in a few left the potential's cell as it was.", "In our tests the cohesive energies of 22 transition metals missed by 0.4 eV per atom on average, and a compound carries its elements' errors in proportion.", "A label such as O1 counts that element's sites, in the structure's order.", "The formation energy is relative to fcc Ag, hcp Zn, bcc W and O₂ molecules.", "The relaxed crystal is itself among the listed phases, one from the Materials Project.", "Its gap is called direct or indirect in the zone of the magnetic cell, which is twice as large as the crystal's primitive cell and folds its bands.", "r²SCAN can choose the wrong magnetic order, or give one to a crystal that really has none."], "caution": "Some of these results are doubtful; see the notes after them.", "values": {"formation_energy_eV_per_atom": -1.538, "energy_above_hull_meV_per_atom": 105, "cohesive_energy_eV_per_atom": 4.62, "band_gap_eV": 0.35, "gap_is_direct": false, "least_direct_gap_eV": 0.52, "density_g_per_cm3": 7.61, "volume_Å3_per_atom": 11.32, "magnetic_order": "antiferromagnetic", "kind_of_order_is_decided_in_this_method": true, "net_moment_μB_per_formula_unit": 0.0, "formation_energy_with_spin_orbit_eV_per_atom": -1.533, "band_gap_with_spin_orbit_eV": 0.34, "dimensions_of_bonding": 3, "is_polar": false, "nearest_neighbours_Å": {"W–O": 1.9, "Zn–O": 1.95, "Ag–O": 2.06}, "neighbours": {"Ag": "6 O (2 at 2.06, 2 at 2.35 and 2 at 2.68 Å, the nearest two 180° apart) [AgO₆ octahedron, uneven bonds, angles 74 to 106°; 2 more O at 3.15 Å]", "Zn": "6 O (4 at 1.95 to 2.03 and 2 at 2.72 to 2.73 Å) [1 more O at 3.07 Å]", "W": "6 O (2 at 1.90, 2 at 1.91 and 2 at 1.96 Å) [WO₆ octahedron, angles 87 to 93°]", "O1": "1 W at 1.96 Å, 2 Zn at 1.98 and 2.01 Å and 1 Ag at 2.68 Å", "O2": "1 W at 1.90 Å, 2 Zn at 2.03 and 2.73 Å and 1 Ag at 2.06 Å", "O3": "1 W at 1.91 Å, 2 Zn at 1.95 and 2.72 Å and 1 Ag at 2.35 Å"}, "shortest_distances_of_other_pairs_Å": {"Ag–Zn": 3.2, "Zn–W": 3.26, "Zn–Zn": 3.51, "Ag–W": 3.67}, "lowest_mixture_of_other_formulas": [{"formula": "ZnWO4", "space_group": "P2/c", "share_of_atoms": 0.6, "formation_energy_eV_per_atom": -2.141, "structure_is_from": "the Materials Project"}, {"formula": "AgO", "space_group": "P2_1/c", "share_of_atoms": 0.2, "formation_energy_eV_per_atom": -0.156, "structure_is_from": "the Materials Project"}, {"formula": "ZnO", "space_group": "P6_3mc", "share_of_atoms": 0.2, "formation_energy_eV_per_atom": -1.636, "structure_is_from": "the Materials Project"}], "energy_above_that_mixture_meV_per_atom": 105}, "structure": {"cell": {"a": 5.199, "b": 5.17, "c": 9.697, "beta": 119.71}, "sites": [["Ag", "2a", 0, 0, 0], ["Zn", "4e", 0.2158, 0.0154, 0.7372], ["W", "2d", 0.5, 0, 0.5], ["O", "4e", 0.1715, 0.1302, 0.3004], ["O", "4e", 0.2318, 0.6579, 0.0542], ["O", "4e", 0.467, 0.1957, 0.1015]], "relaxed_in": "r²SCAN", "before_relaxation": {"source": "a calculated one from the Materials Project", "space_group": "P2_1/c", "cell": {"a": 5.295, "b": 5.227, "c": 9.921, "beta": 119.24}, "sites": [["Ag", "2a", 0, 0, 0], ["Zn", "4e", 0.2172, 0.0166, 0.7407], ["W", "2d", 0.5, 0, 0.5], ["O", "4e", 0.1722, 0.1249, 0.3017], ["O", "4e", 0.2366, 0.6549, 0.0599], ["O", "4e", 0.4683, 0.1903, 0.0982]]}}, "notes_on_the_results": {"notes": ["Through its 6 O, Ag shares faces with 2 Zn, and corners with 6 Zn and 6 W. Through its 6 O, Zn shares a face with 1 Ag, edges with 1 Zn and 2 W, and corners with 3 Ag, 4 Zn (Zn–O–Zn 110 to 123°) and 2 W. Through its 6 O, W shares edges with 4 Zn, and corners with 6 Ag and 4 Zn.", "Another structure of this formula, one from the Materials Project in space group C2/m, lies 15 meV per atom below the crystal. That structure has a formation energy of −1.553 eV per atom and 12.1 Å³ per atom, and is listed with 10 atoms in its primitive cell. On its own mesh of k-points, that structure's gap is 0.7 eV in r²SCAN (a full calculation may find another magnetic order, and a gap that differs by about 1 eV).", "Without a U, the gap in r²SCAN of a compound with moments on an open d shell can be several times too narrow."]}, "run_times": {"relaxation_and_ground_state": ["The learned potential PET-MAD, first guess at the structure, which DFT may not use (20 atoms): 16 s on 4 vCPUs (AMD EPYC).", "r²SCAN single point, 2 runs (20 atoms): 15 s (48 k-points, spin-polarised) and 28 s (120 k-points, light settings) on 4 vCPUs.", "r²SCAN single point, 12 runs (spin-polarised): from 7 s (20 atoms, 120 k-points, light settings) to 45 s (40 atoms, 200 k-points) on 16 vCPUs, summing to 3.5 min.", "r²SCAN relaxation, 2 runs (spin-polarised): 21 s (20 atoms, 180 k-points, 7 steps) and 92 s (40 atoms, 200 k-points, 6 steps) on 16 vCPUs (AMD EPYC).", "r²SCAN single point with band energies, 3 runs (40 atoms, spin-polarised): from 17 s (32 k-points, bands at 13 k-points) to 79 s (200 k-points, bands at 84 k-points) on 16 vCPUs (AMD EPYC), summing to 2.5 min.", "r²SCAN+SOC single point with band energies (40 atoms, 32 k-points, bands at 13 k-points): 45 s on 16 vCPUs (AMD EPYC).", "Together these used 2.4 vCPU-hours."]}}